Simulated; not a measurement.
{"formula": "La8GaSb5", "space_group": "I-4", "property": "orbital make-up of the electronic states", "method": {"name": "r²SCAN+rVV10, with Löwdin's projections of the states", "program": "our DFT code", "known_error": "In our tests on 61 crystals, our DFT code and VASP agreed within 0.05 eV on a centre and 1 point on a share nine times in ten, but another choice of orbitals often changes a share by 10 to 60% of itself, and typically moves a centre by 0.1 eV, or by 0.3 for an early metal's d and 0.7 for a metal's p."}, "notes": ["Our DFT code projects the states on free atoms' orbitals, made orthogonal by Löwdin's method, and our own script averages over energy, so counts and shares are approximate.", "A shell's centre is the mean energy of the middle 80% of its filled states, over all its element's atoms, and its marks are the means around their 10% and 90% points. Its count includes its share of the bonds, so a formally empty shell has one too.", "Energies are from the Fermi level, and states are counted down to −12 eV, or −17 for La 5d, Ga 4s, Ga 4p, Sb 5s and Sb 5p. A shell may have gaps between its marks, so its centre is a mean and needn't be a level. Weight in a distant band can pull a mark far out, and the centre too.", "Densities of states are of both spins, and are converged to about 5%, except beside narrow peaks and in dips. Those at the Fermi level are averaged over about 0.1 eV, so beside a steep edge they take in its tail.", "The rest of the states lies in shells that aren't named, such as most elements' outer s, or in no orbital, as between the atoms. Most metals' empty p shells aren't projected on, so their neighbours' counts and shares take in part of that weight.", "The d shell of La is wide enough to take in part of the neighbours' states, so its weight in the filled states and at the Fermi level can be too high.", "The f shell of La is empty in the free atom, so its count is mixed in from other states, and its weight in the filled states and at the Fermi level depends much on the projection.", "These states are calculated without spin–orbit coupling, which would split Sb 5p."], "structure": {"cell": {"a": 9.612, "c": 9.713}, "sites": [["La", "8g", 0.07, 0.3114, 0.9476], ["La", "8g", 0.0715, 0.1779, 0.3005], ["Ga", "2a", 0, 0, 0], ["Sb", "2c", 0, 0.5, 0.25], ["Sb", "8g", 0.1215, 0.2504, 0.6237]], "relaxed_in": "r²SCAN+rVV10", "starting_structure": "a calculated one from the Alexandria database"}, "values": {"filled_shells": {"La 5d": {"electrons_per_atom": 2.1, "centre_eV": -1.99, "lower_mark_eV": null, "upper_mark_eV": -0.1}, "La 4f": {"electrons_per_atom": 0.1, "centre_eV": -1.63, "lower_mark_eV": -4.1, "upper_mark_eV": -0.1}, "Ga 4s": {"electrons_per_atom": 1.2, "centre_eV": -5.68, "lower_mark_eV": -5.7, "upper_mark_eV": -4.7}, "Ga 4p": {"electrons_per_atom": 2.2, "centre_eV": -0.95, "lower_mark_eV": -2.3, "upper_mark_eV": -0.6}, "Sb 5s": {"electrons_per_atom": 1.5, "centre_eV": -9.29, "lower_mark_eV": -9.6, "upper_mark_eV": -8.9}, "Sb 5p": {"electrons_per_atom": 3.6, "centre_eV": -2.57, "lower_mark_eV": -3.5, "upper_mark_eV": -1.7}}, "states_at_the_fermi_level_per_eV_per_atom": 1.06, "mean_states_per_eV_per_atom_in_ranges_from_the_fermi_level": {"−1.5 to 0 eV": 0.48, "−0.3 to 0 eV": 0.93, "0 to 0.3 eV": 1.1, "0 to 1.5 eV": 1.2}, "shares_at_the_fermi_level_percent": {"La 5d": 79, "La 4f": 7, "Sb 5p": 4, "Ga 4p": 3, "the rest": 6}, "states_at_the_fermi_level_per_eV_per_atom_of_its_element": {"La 5d": 1.47, "La 4f": 0.13, "Ga 4s": 0.012, "Ga 4p": 0.45, "Sb 5s": 0.01, "Sb 5p": 0.13}}, "ground_state": {"method": "r²SCAN+rVV10", "program": "our DFT code", "energy_above_hull_meV_per_atom": 8, "magnetic_order": "none"}, "notes_on_the_results": {"notes": ["Part of La 5d lies far down, among the s bands, which pull its lower mark down to −6.2 eV, so that isn't given as a value.", "Within 1.5 eV of the Fermi level the density of states, per eV and atom and averaged over about 0.1 eV, is highest (3.05) at the upper end of that range. Unaveraged, it is under 0.002, as in a gap or a very light band, from about −1.48 to −1.28 eV."]}, "run_times": {"this_property": ["Our DFT code, r²SCAN+rVV10 single point with density of states (14 atoms, 6×6×6 k-mesh, 10×10×10 k-mesh for the density of states): 2.7 min on 16 vCPUs (AMD EPYC)."]}}